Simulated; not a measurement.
{"formula": "TlBa2Cu2AmO7", "space_group": "Pmm2", "property": "band gap", "method": {"name": "HSE06, without phonons or spin–orbit coupling", "program": "our DFT code", "known_error": "We have no test on such magnets, and in our tests on four magnetic dioxides of actinides HSE06 missed the measured gap by 0.3 eV on average."}, "notes": ["Whether the gap is direct is judged in the zone of the magnetic cell, which is twice as large as the crystal's primitive cell and folds its bands.", "With americium this gap may depend on the code: in our one test, of its diiodide, VASP's was 0.4 eV narrower than our DFT code's.", "Spin–orbit coupling, which is left out, may narrow this gap.", "In our tests on 202 insulators with thallium, it took 0.15 eV off the gap in the median, and up to 1.0.", "HSE06 with spin–orbit coupling isn't set up here for magnets.", "The remaining notes are on the crystal's structure and ground state.", "Nearly all the compounds of Am from which the hull is built are copies of like elements' compounds, so a missing competing phase is likelier than usual.", "r²SCAN binds monovalent Cu in oxides too weakly against divalent Cu and the metal, by about 0.1 eV for each Cu atom in our test against measurement. So it makes Cu₂O unstable against CuO and Cu, though the real one is stable.", "A partly filled 5f shell has several states in r²SCAN, and a calculation can end in one that is up to 0.1 eV per atom above the lowest, with another gap and another ranking of the magnetic orders. In our tests against measurement, r²SCAN bound trivalent americium too weakly, by about 0.8 eV for each Am atom, and tetravalent by 0.4. So it can make americium divalent where it really isn't.", "The ground state's moments on americium are the spins alone, without the orbital moments that spin–orbit coupling brings. In trivalent americium, the usual kind, the orbital moment cancels the spin, so americium may really have no moment.", "r²SCAN puts the filled 5f levels of americium too high and the empty ones too low, which can close a gap.", "Without a U, r²SCAN can turn an insulating oxide or halide with moments into a metal.", "r²SCAN can give a metal moments that are too large, or that the real one lacks, and can choose the wrong order."], "values": {"band_gap_eV": 1.55, "gap_type": "indirect", "least_direct_gap_eV": 1.74, "band_gap_with_spin_orbit_eV": null}, "structure": {"cell": {"a": 3.881, "b": 12.58, "c": 3.904}, "sites": [["Tl", "1a", 0, 0, 0], ["Ba", "2h", 0.5, 0.2061, 0.4415], ["Cu", "2g", 0, 0.3706, 0.9417], ["Am", "1d", 0.5, 0.5, 0.4422], ["O", "1c", 0.5, 0, 0.3338], ["O", "2g", 0, 0.1659, 0.9255], ["O", "2g", 0, 0.3825, 0.4417], ["O", "2h", 0.5, 0.383, 0.9429]], "relaxed_in": "r²SCAN", "starting_structure": "a guess, made by putting other elements into another crystal's structure, with its cell estimated from like compounds, by learned potentials and a fit to DFT's volumes"}, "ground_state": {"method": "r²SCAN", "program": "our DFT code", "energy_above_hull_meV_per_atom": 31, "band_gap_eV": 0.0, "band_gap_with_spin_orbit_eV": 0.0, "magnetic_order": "antiferromagnetic"}, "notes_on_the_results": {"notes": ["The structure was relaxed as a metal's, since r²SCAN leaves it no gap.", "The remaining notes are on the crystal's structure and ground state.", "Spin–orbit coupling takes the ground state's density of states at the Fermi level from 0.19 to 0.29 per eV per atom."]}, "run_times": {"this_property": ["Our DFT code, HSE06 single point with band energies, 2 runs (26 atoms, 56 k-points, bands at 5 k-points, spin-polarised): 20 to 25 min each on 32 vCPUs (Intel Xeon).", "Our DFT code, PBEsol+U single point, 2 runs (26 atoms, 9 k-points, spin-polarised): 55 to 64 s each on 4 vCPUs (Intel Xeon).", "Our DFT code, PBEsol+U search for the lowest filling of the orbitals (26 atoms, 9 k-points, spin-polarised, light settings): 2.6 min on 4 vCPUs (Intel Xeon).", "Together these used 25 vCPU-hours."]}}